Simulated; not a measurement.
{"step": "TaCl5* → TaCl4* + Cl*", "covered_by": "Cl*, 10 in the cell, or 7.2 a nm²", "face": "Al₃Ta(110)", "about": "Part of a network of reactions for the thermal atomic layer deposition of Al3Ta on itself. The slab was cut from the crystal at rev-vdW-DF2's lattice (a = 3.846, c = 8.550 Å), and is 8.1 Å thick, with its lowest 57% of atoms held and Al outermost. In rev-vdW-DF2 it had the lowest surface energy of 23 endings of 9 low-index faces that aren't polar, each in its smallest cell, at chemical potentials midway between those of the film's equilibria with its two neighbouring solids. In rev-vdW-DF2's tests of this slab with Cl, CO and an adatom, a finer k-mesh than the energies' moved an energy of adsorption by up to 0.01 eV (0.7%), a wider cell (where the site was the same) by 0.01 eV (0.6%), and more held layers by 0.04 eV (2.3%), where the percentages are of those energies' mean size.", "method": "Plane-wave PAW DFT in our DFT code. rev-vdW-DF2 made the structures and vibrations, from starts that learned potentials proposed, and r²SCAN+rVV10, optB88-vdW and RPBE are single points on those structures. optB88-vdW is close kin to rev-vdW-DF2, so their agreement shows little. RPBE has no dispersion, so it binds large fragments too weakly, to the slab and to each other. A star marks what is adsorbed. Energies are electronic, with no zero-point energy unless they say so. PET-MAD ran with D3 dispersion. The slab is Al66Ta18, with its lowest 48 atoms held, in a cell of 1.40 nm² by 30 Å, with a dipole correction. Its k-mesh is 2×2 shifted for structures and 3×3 for energies, which are extrapolated from a Gaussian smearing of 0.2 eV. Each energy had a search for lower electronic states. rev-vdW-DF2's also tested for a magnet, and the other methods have spin only where it found one. In a bond or a structure the slab's atoms are marked (s) and the layer's (l), and z is from the slab's highest atom under the layer alone. Atoms count as bonded within 1.22 times the sum of their covalent radii plus 0.1 Å, and hollows of different stacking aren't told apart. Wavenumbers are with the slab held still, so by the reduced mass the stretch of a bond to one of its atoms is too low, by up to about half where that atom is much the lighter. The layer is held still too, so the stretch of a heavy atom's bond to one of its light atoms can be several times too low. The layer's copies are spectators, and whatever the equation names is added to them. Every structure has that same count, which stay whole on the slab but are arranged anew, and its energy is taken against the layer alone, as its own search arranged it, which needn't be the lowest way. What is added can squeeze the spectators into the rest of a small cell, which can cost more than on a wide face at this coverage. Only a metal atom that is added, bare or in a complex, may bond to spectators, and not if one of its ligands is their like. Any other bond to one counts as another species, and so as another step. Whether such a layer would form, or last at a process's temperature, isn't tested here. Each reactant and product is at its lowest found, in a cell of its own with the whole layer. But TaCl5* was sought by landing the free molecule, so a lower form may lie behind a barrier. A path may pass through such a form, and the values still count from the given one.", "the_layer_alone_in_rev-vdW-DF2": {"copies_by_their_bonds": {"Cl to 2 Al": 8, "Cl to 1 Al": 1, "Cl to 2 Al and 1 Ta": 1}, "it_rebuilds_the_face": "It moves atoms of the slab by up to about 1.4 Å."}, "search": "The learned potential PET-MAD began 18 scans and 40 guesses with the bonds half made, tried tops in 112 further arrangements of the spectators, and refined the lowest. Another search began from a low pose of TaCl5* that DFT had relaxed, and DFT also tried pulling that apart. DFT tried only the lowest few paths, and a lower one may exist. Moves between sites, of the spectators too, are taken to be faster than the step.", "known_errors": ["Against 15 barriers of small molecules on Ru, Rh, Ir and NiAl, derived from measurements (three are those of functionals that match molecular beams, one of them RPBE), the mean absolute error was 0.41 eV (46% of the mean size) in rev-vdW-DF2, 0.50 (55%) in r²SCAN+rVV10, 0.35 (39%) in optB88-vdW and 0.16 (18%) in RPBE. On average rev-vdW-DF2 put the 7 from the gas 0.56 eV (77%) too low, the 5 splittings on the surface 0.29 eV (31%) too low and the 3 recombinations 0.28 eV (22%) too high. In rev-vdW-DF2, 29 differences between them of over 0.2 eV (0.87 on average) were 58% off, and 86% had the right sign. So rev-vdW-DF2 missed our pass mark (0.2 eV and 25%, with differences under 50% off and 85% right in sign). RPBE met it. Trends between faces are barely tested. No measured case had a halogen, a precursor or a large ligand, or was on Mo or a silicide.", "In all 26 whole reactions that were checked against tabulated enthalpies (of metal halides, carbonyls and RuO₄), all four methods put the way from the gaseous precursor to the film too far uphill, by a mean 1.6 to 1.9 eV a molecule (47% to 57% of the mean size). Their spread doesn't show this error, and how it's shared among the steps is unknown.", "That check is of clean faces. Among spectators only two values were checked, water's binding among O on Ru and CO's barrier to burning among O on Rh (with 0.44 of a layer, against the measured 0.5), and the mean absolute error was 0.18 eV (20% of the mean size) in rev-vdW-DF2, 0.33 (37%) in r²SCAN+rVV10, 0.18 (21%) in optB88-vdW and 0.27 (30%) in RPBE. These are too few for a pass.", "A lower arrangement may exist. A fragment that is no step's reactant has seldom had such a start.", "Of 161 random states and tops on covered faces, a search twice as long from another seed found one lower by over 0.1 eV for 29 (18%), by 1.12 eV at most, and only a higher one for 25. It found one for 1 of the 2 that had none.", "In 14 random cases with no spin in the narrower cells, VASP's r²SCAN+rVV10 gave the saddles' heights over their two ends within 0.008 eV of this program's on average (1.0% of their mean size), and 0.04 eV at worst."], "outcome": "The top is a saddle that was converged on DFT's forces, with a negative curvature along its mode. DFT relaxations from its two sides gave the structures before and after it. Those could stop at 0.05 eV/Å, so either may be a shelf and no true minimum. It's the highest point of a path of several stages, not all of which DFT followed.", "top_above_the_reactants_eV": {"covered": {"r²SCAN+rVV10": 1.28, "optB88-vdW": 1.27, "RPBE": 2.28}, "clean": {"rev-vdW-DF2": 0.28, "r²SCAN+rVV10": 0.36, "optB88-vdW": 0.3, "RPBE": 0.31}}, "top_above_the_free_molecule_eV": {"covered": {"r²SCAN+rVV10": 0.58, "optB88-vdW": 0.41, "RPBE": 2.58, "signs": "agree"}, "clean": {"rev-vdW-DF2": -2.02, "r²SCAN+rVV10": -2.21, "optB88-vdW": -2.03, "RPBE": -0.62}}, "rise_of_the_top_from_the_clean_face_eV": {"r²SCAN+rVV10": 2.79, "optB88-vdW": 2.44, "RPBE": 3.2, "signs": "agree"}, "rates": {"about": "By transition-state theory, at kT/h over the highest in free energy of the top and the two sides, with no tunnelling, diffusion or count of equivalent paths. Where two fragments meet, a constant is per site, and is to be multiplied by both coverages. The adsorbate's atoms vibrate harmonically on a rigid slab, with imaginary modes and those under 50 cm⁻¹ raised to that, which understates the entropy of what is loosely bound. They leave out the layer's own vibrations and the entropy of its arrangements. The products apart have no energy here, so no rise to them is counted.", "°C": [200, 300, 400], "forward": {"rev-vdW-DF2_zero_point_change_to_the_top_eV": -0.01, "rev-vdW-DF2_prefactor_over_the_top_at_300_°C_per_s": "7.6e+11", "log10_rate_constant_per_s": {"rev-vdW-DF2": [-1.2, 1.1, 2.7], "r²SCAN+rVV10": [-1.7, 0.7, 2.4], "optB88-vdW": [-1.6, 0.8, 2.4], "RPBE": [-12.4, -8.1, -5.1], "range": [11.2, 9.2, 7.8], "range_without_RPBE": [0.5, 0.4, 0.3]}}, "from_the_gas": {"about": "Of an ideal gas that is trapped at every collision, and then either leaves or takes this step, on 15 sites a nm². It assumes a free way to where the path begins, which may be a ready hole in the layer, so the real chance may be orders of magnitude lower.", "collisions_per_site_and_s_at_10_Pa": [4300.0, 3900.0, 3600.0], "log10_chance_per_collision_if_the_way_in_is_free": {"rev-vdW-DF2": [-11.1, -9.9, -9.0], "r²SCAN+rVV10": [-11.5, -10.2, -9.3], "optB88-vdW": [-9.7, -8.7, -8.0], "RPBE": [-32.8, -27.8, -24.3], "range": [23.1, 19.1, 16.3], "range_without_RPBE": [1.8, 1.5, 1.3]}}}, "in_rev-vdW-DF2": {"apart": {"TaCl5*": "Cl to 1 Al"}, "along_the_path": {"before": {"eV_against_the_top_on_the_structures_mesh": -0.17, "parting_Ta1–Cl6_Å": 2.67, "bonded": "Ta to 1 Al; Cl to 1 Ta"}, "top": {"eV_against_the_top_on_the_structures_mesh": 0.0, "parting_Ta1–Cl6_Å": 3.18, "bonded": "Ta to 1 Al; Cl to 1 Al and 1 Ta"}, "after": {"eV_against_the_top_on_the_structures_mesh": -0.23, "parting_Ta1–Cl6_Å": 3.98, "bonded": "Ta to 1 Al; Cl to 2 Al and 1 Ta"}}, "at_the_top": {"bonds_to_the_slab_Å": {"Ta1–Al(s)": [2.9], "Cl6–Al(s)": [2.54], "Cl6–Ta(s)": [2.71]}, "own_bonds_Å": {"Ta1–Cl2": 2.31, "Ta1–Cl3": 2.29, "Ta1–Cl4": 2.31, "Ta1–Cl5": 2.27}, "bader_charge_e": -1.03, "bader_charges_e": {"Ta1": 1.79, "Cl3": -0.49, "Cl5": -0.49, "Cl6": -0.74}, "work_function_eV": {"the_layer_alone": 4.83, "with_it": 4.97}, "wavenumbers_cm-1": "47i 34 42 44 60 75 91 99 123 144 148 166 180 207 343 347 372 382", "to_the_nearest_spectators_Å": ["Cl4–Cl(l) 3.16", "Cl4–Cl(l) 3.19", "Cl2–Cl(l) 3.20"], "structure_Å": "Ta1 0.00 0.00 2.19; Cl2 1.81 -1.39 1.81; Cl3 -1.00 -1.40 3.71; Cl4 -1.86 1.35 1.97; Cl5 1.29 1.72 2.94; Cl6 -1.15 -2.48 0.59; Al(s) -0.05 0.16 -0.70; Ta(s) -1.41 -2.07 -2.08; Al(s) 0.02 -4.20 -0.87; Cl(l) -4.02 -0.72 0.98; Cl(l) -1.05 4.39 1.41; Cl(l) 3.99 0.82 1.02"}}, "notes": ["TaCl5* is bound differently on the clean face (Ta to 4 Al and 1 Ta; Cl to 1 Al (×4)), so the two faces' values are of unlike states.", "In RPBE the reactant lies above the free molecule at this structure, so barriers and rates from that state mean little there."], "doubts": ["Some of these results are doubtful; see the notes after them."], "notes_on_the_results": {"doubts": ["TaCl5*, with the layer, moves an atom of the slab by about 1.33 Å, so it doesn't simply lie on the face as that was cut.", "The top, with the layer, moves an atom of the slab by about 1.43 Å, so it doesn't simply lie on the face as that was cut.", "The top is taken against the reactant's rearranged layer too.", "The clean face's top had the program's warning on its electronic state: unconfirmed state."]}, "run_times": ["a search for a fragment's layers with the learned potential PET-MAD (108 atoms): 2,797 s on 16 vCPUs (AMD EPYC).", "anneals by molecular dynamics, and relaxations with a learned potential, and not DFT (94 atoms): 126 s on one shared H100.", "relaxations with a learned potential, and not DFT (94 atoms): 1 s on one shared H100.", "rev-vdW-DF2 relaxation of a slab in our DFT code, 5 runs (94 atoms): 97 to 325 s each on 16 vCPUs (AMD EPYC, Intel Xeon).", "rev-vdW-DF2 single point on a slab in our DFT code, with a search for lower electronic states, 6 runs (94 to 100 atoms): 40 to 354 s each on 16 vCPUs (AMD EPYC, Intel Xeon).", "a search for a fragment's poses with the learned potential PET-MAD (90 atoms): 1,023 s on 16 vCPUs (Intel Xeon).", "a search for a step's saddles with the learned potential PET-MAD, 3 runs (90 to 100 atoms): 543 to 2,496 s each on 16 vCPUs (Intel Xeon).", "a search for a fragment's poses among spectators with the learned potential PET-MAD (100 atoms): 777 s on 16 vCPUs (AMD EPYC).", "rev-vdW-DF2 search for a saddle and its ends in our DFT code, with the learned potential PET-MAD choosing the steps, 4 runs (100 atoms): 852 to 8,515 s each on 16 vCPUs (Intel Xeon).", "r²SCAN+rVV10 single point on a slab in our DFT code, with a search for lower electronic states, 3 runs (94 to 100 atoms): 169 to 828 s each on 16 vCPUs (AMD EPYC, Intel Xeon).", "optB88-vdW single point on a slab in our DFT code, with a search for lower electronic states, 3 runs (94 to 100 atoms): 52 to 298 s each on 16 vCPUs (AMD EPYC, Intel Xeon).", "RPBE single point on a slab in our DFT code, with a search for lower electronic states, 3 runs (94 to 100 atoms): 61 to 181 s each on 16 vCPUs (AMD EPYC, Intel Xeon).", "rev-vdW-DF2 relaxation of a held top in our DFT code, with the learned potential PET-MAD choosing the steps, 2 runs (100 atoms): 350 to 386 s each on 16 vCPUs (Intel Xeon).", "rev-vdW-DF2 force constants of an adsorbate by finite differences in our DFT code (100 atoms): 878 s on 16 vCPUs (Intel Xeon)."]}